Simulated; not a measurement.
{"material": "amorphous SiO₂/largely crystalline HfO₂ with an oxide layer of 50% La and 50% Pa", "family": "dipole layers between amorphous silica and largely crystalline hafnia", "design": {"dopant": "La", "codopant": "Pa", "share": 50}, "added_cations_1e14_per_cm2": {"La": 3.63, "Pa": 3.63}, "method": "Learned potentials made this structure. NEP89 quenched the two films, and PET-MAD relaxed them, and then, with every mass set to 25 u, melted the middle of the stack at 5000 K, held it at 3200 K for 4.5 ps, cooled it to 1400 K in 9 ps and then to 100 K, and relaxed it. r²SCAN at 500 eV (PAW, Γ point, dipole correction) then relaxed it for up to 12 steps, towards 0.12 eV/Å. Atoms tagged 0 stayed where the potentials put them, and those tagged 2 moved as one body. The undoped stacks' and crystalline oxides' values were calculated beforehand in the DFT code, with the same PAW files. A threshold shift is the vacuum step of a blank, which is the same stack with a layer of HfO₂, less this stack's.", "check_against_measurements": "This method missed its check: for six elements, differences between mean shifts were 0.32 V off, where 0.25 was allowed and predicting no change gives 0.44. That supports a large change's direction, and not its size. The other quantities are unchecked. No measured shift was compared for Pa.", "limits": "There is no silicon channel, gate metal or fixed charge, and the layer was put at the interface by hand. The potentials have no explicit long-range electrostatics. PET-MAD's energies favour large dipoles more than r²SCAN's do, so it probably exaggerates differences between layers. The slab's free faces can set its gap. The melt's height is fixed by an assumed volume for each oxide, which the added thickness mostly repeats.", "note": "This is one small glass. Its step scatters from glass to glass by 0.6 to 1.2 V, depending on the layer, so only the mean of many is a prediction. A state's shares are as the DFT code divides it among the atoms, and another division would give other shares.", "zero_of_the_shifts": "The blank only adds HfO₂ to HfO₂, which should shift nothing, yet its vacuum step lies 0.26 ± 0.05 V from that of the stack with no layer, for an unknown cause. So the zero of these shifts is unsure by about that much, and those from the blank were mostly more negative than the measured ones.", "threshold_shift_of_all_cells_V": {"mean": -0.387, "standard_error": 0.07, "cells": 128, "mean_from_the_stack_with_no_layer": -0.122}, "r2SCAN": {"vacuum_step_hafnia_less_silica_eV": -1.066, "slab_gap_eV": 3.437, "highest_filled_state_shares": {"O": 0.85, "Si": 0.0, "Hf": 0.01, "La": 0.02, "Pa": 0.12}, "lowest_empty_state_shares": {"O": 0.12, "Si": 0.0, "Hf": 0.01, "La": 0.01, "Pa": 0.87}, "threshold_shift_V": -0.594, "largest_force_left_eV_per_angstrom": 0.101, "dopants": {"La": {"effective_coordination_number": 5.51, "oxygen_bond_angstrom": 2.433, "share_of_its_oxygens_on_Si": 0.14, "share_of_its_oxygens_on_Hf": 0.67}, "Pa": {"effective_coordination_number": 5.01, "oxygen_bond_angstrom": 2.156, "share_of_its_oxygens_on_Si": 0.0, "share_of_its_oxygens_on_Hf": 0.73}}, "Si_O_Si_bridges": 47, "oxygens_on_one_Si": 2, "O_O_bonds": 0}, "structure_from_the_learned_potentials": {"cell_angstrom": [10.5, 10.5, 30.0], "elements": "O O O O O O Si O O O O Si O Si O O O O O O Si Si O O O Si O O Si Si O O Si O O O Si Si O O O Si O Si O Si O O O O O Si Si Si O O Si Si O Si O Si O Si O O O Si O O O Si O Hf Hf O O Hf O Hf Hf O O Hf O O Hf O O O O O Hf Hf Hf O O O O O O Hf O Hf O O O Hf O Hf O Hf Hf Hf O O Hf O O O O O O Hf O O O O O O O O Hf O O O Hf Hf O O Hf Hf O O O O O O O O La O La Pa O O Pa O O O La Pa La O O Pa O O", "tags": "011100101001001010101011100101000010110010110100011001110010010011011101122211221122222221111111222122221222111221111121211112221121122121222111111111111111111111111111", "positions_angstrom": [[5.513, 0.102, 5.684], [9.687, 0.592, 9.952], [10.499, 6.399, 12.366], [6.294, 7.131, 10.418], [1.048, 9.253, 6.447], [4.401, 6.578, 8.572], [4.343, 3.689, 9.802], [0.268, 1.223, 5.643], [5.824, 1.183, 12.689], [9.171, 1.807, 7.629], [7.974, 6.078, 5.515], [5.802, 2.803, 12.263], [6.774, 4.021, 6.493], [9.333, 6.546, 8.256], [8.167, 0.218, 12.093], [2.059, 8.61, 8.761], [9.704, 8.775, 11.291], [5.366, 3.629, 8.574], [9.358, 6.602, 9.899], [2.837, 3.448, 9.134], [5.12, 7.69, 9.471], [8.251, 4.642, 6.293], [7.149, 3.564, 12.579], [8.0, 6.978, 12.302], [4.241, 5.031, 10.767], [6.03, 10.327, 8.698], [4.247, 4.987, 6.53], [6.323, 0.088, 10.261], [10.263, 1.562, 8.781], [2.495, 8.684, 10.308], [8.074, 7.434, 7.702], [4.642, 2.486, 6.275], [9.298, 1.867, 6.009], [9.106, 3.44, 5.571], [0.238, 0.494, 12.395], [2.879, 0.58, 6.183], [6.591, 10.485, 11.866], [1.5, 6.053, 11.8], [4.71, 0.629, 8.157], [7.489, 8.835, 5.588], [9.194, 7.261, 20.783], [4.408, 0.924, 6.567], [1.836, 7.394, 10.998], [1.826, 0.779, 12.082], [7.22, 0.104, 7.644], [4.25, 5.256, 12.383], [5.75, 8.758, 8.461], [9.016, 5.047, 7.682], [2.831, 7.26, 6.627], [1.908, 2.199, 11.261], [2.175, 10.079, 11.008], [1.318, 0.357, 6.563], [1.547, 7.996, 7.354], [1.569, 3.33, 10.175], [2.076, 5.971, 17.048], [1.332, 4.758, 10.875], [7.268, 7.373, 6.268], [4.265, 6.544, 6.95], [6.23, 8.966, 12.41], [5.257, 3.793, 6.962], [1.049, 0.831, 8.1], [6.443, 7.387, 12.002], [5.643, 7.14, 6.308], [7.098, 10.354, 6.032], [5.056, 2.643, 10.814], [4.09, 8.449, 10.449], [0.276, 7.023, 7.636], [9.6, 10.398, 11.422], [5.388, 6.386, 12.772], [0.216, 2.984, 9.384], [8.124, 0.929, 5.371], [9.393, 7.192, 11.428], [0.454, 7.464, 18.985], [0.423, 1.929, 24.199], [0.424, 7.184, 24.197], [5.676, 3.082, 24.62], [0.409, 10.048, 19.139], [5.651, 3.49, 19.405], [9.177, 8.333, 24.622], [9.174, 9.768, 23.093], [0.41, 1.016, 20.465], [9.099, 10.046, 20.982], [2.168, 8.331, 24.623], [7.423, 7.185, 24.202], [7.423, 0.679, 22.612], [3.923, 0.679, 22.61], [2.174, 4.518, 23.1], [5.674, 8.333, 24.629], [9.174, 5.891, 24.57], [1.936, 8.902, 17.369], [5.642, 4.743, 21.004], [2.149, 7.282, 20.858], [5.733, 8.658, 19.31], [2.12, 8.711, 19.435], [7.377, 0.843, 20.484], [9.351, 6.468, 15.805], [7.427, 3.406, 22.805], [3.923, 5.93, 22.615], [0.426, 5.922, 22.617], [7.506, 7.486, 18.866], [0.425, 3.396, 22.808], [3.923, 7.181, 24.201], [5.67, 0.641, 24.567], [2.172, 9.766, 23.092], [5.689, 2.044, 20.836], [0.423, 8.646, 22.799], [2.176, 5.889, 24.571], [5.675, 4.522, 23.096], [2.246, 10.065, 20.97], [3.89, 0.968, 20.42], [5.707, 7.223, 20.714], [5.673, 9.77, 23.098], [9.177, 4.52, 23.099], [7.488, 6.124, 20.501], [2.124, 2.023, 20.355], [3.629, 7.914, 15.647], [3.84, 9.64, 16.789], [5.647, 10.014, 20.914], [2.171, 3.078, 24.628], [9.091, 2.039, 20.451], [3.924, 3.404, 22.811], [3.831, 7.513, 18.959], [2.208, 4.792, 20.807], [3.87, 6.12, 20.509], [7.079, 2.099, 18.625], [9.172, 0.639, 24.566], [3.924, 8.653, 22.812], [0.423, 0.672, 22.614], [5.311, 0.451, 16.172], [0.219, 2.067, 18.373], [7.422, 5.932, 22.618], [3.934, 10.024, 18.889], [9.198, 8.725, 19.364], [9.174, 3.081, 24.625], [5.672, 5.891, 24.57], [2.749, 0.878, 13.355], [7.424, 1.935, 24.195], [0.442, 6.017, 20.49], [7.423, 8.653, 22.811], [2.172, 0.636, 24.564], [3.922, 1.931, 24.196], [7.03, 1.529, 16.587], [8.44, 0.317, 16.018], [9.17, 4.749, 20.915], [6.255, 6.069, 15.848], [4.616, 3.791, 13.059], [9.5, 8.769, 17.321], [2.746, 5.746, 12.846], [8.496, 3.197, 16.675], [0.237, 4.823, 18.785], [2.263, 3.54, 18.336], [7.423, 9.982, 18.981], [3.877, 2.093, 14.958], [9.088, 3.484, 18.701], [3.772, 4.173, 16.195], [0.42, 9.108, 15.155], [0.269, 0.417, 16.351], [0.434, 2.013, 15.38], [4.178, 2.266, 18.793], [4.282, 4.957, 18.801], [7.593, 8.207, 16.238], [0.609, 7.408, 16.43], [7.702, 4.478, 14.776], [7.291, 4.747, 18.955], [2.594, 0.743, 16.433], [4.257, 6.155, 16.636], [5.549, 8.47, 17.285], [6.271, 2.798, 15.294]]}, "structure_after_r2SCAN": {"cell_angstrom": [10.5, 10.5, 30.0], "elements": "O O O O O O Si O O O O Si O Si O O O O O O Si Si O O O Si O O Si Si O O Si O O O Si Si O O O Si O Si O Si O O O O O Si Si Si O O Si Si O Si O Si O Si O O O Si O O O Si O Hf Hf O O Hf O Hf Hf O O Hf O O Hf O O O O O Hf Hf Hf O O O O O O Hf O Hf O O O Hf O Hf O Hf Hf Hf O O Hf O O O O O O Hf O O O O O O O O Hf O O O Hf Hf O O Hf Hf O O O O O O O O La O La Pa O O Pa O O O La Pa La O O Pa O O", "tags": "011100101001001010101011100101000010110010110100011001110010010011011101122211221122222221111111222122221222111221111121211112221121122121222111111111111111111111111111", "positions_angstrom": [[5.513, 0.102, 5.684], [9.641, 0.579, 9.92], [10.509, 6.387, 12.336], [6.28, 7.088, 10.388], [1.048, 9.253, 6.447], [4.401, 6.578, 8.572], [4.338, 3.646, 9.794], [0.268, 1.223, 5.643], [5.7, 1.051, 12.661], [9.171, 1.807, 7.629], [7.974, 6.078, 5.515], [5.687, 2.671, 12.258], [6.774, 4.021, 6.493], [9.333, 6.546, 8.256], [8.118, 0.18, 12.097], [2.059, 8.61, 8.761], [9.662, 8.758, 11.264], [5.366, 3.629, 8.574], [9.36, 6.584, 9.889], [2.837, 3.448, 9.134], [5.114, 7.695, 9.466], [8.251, 4.642, 6.293], [7.05, 3.391, 12.591], [7.997, 6.928, 12.268], [4.274, 4.983, 10.756], [6.03, 10.327, 8.698], [4.247, 4.987, 6.53], [6.325, 0.049, 10.258], [10.263, 1.562, 8.781], [2.5, 8.688, 10.293], [8.074, 7.434, 7.702], [4.642, 2.486, 6.275], [9.298, 1.867, 6.009], [9.106, 3.44, 5.571], [0.183, 0.487, 12.335], [2.879, 0.58, 6.183], [6.548, 10.406, 11.862], [1.51, 6.054, 11.771], [4.71, 0.629, 8.157], [7.489, 8.835, 5.588], [8.728, 6.763, 20.601], [4.408, 0.924, 6.567], [1.857, 7.413, 11.015], [1.756, 0.752, 11.984], [7.22, 0.104, 7.644], [4.249, 5.179, 12.368], [5.75, 8.758, 8.461], [9.016, 5.047, 7.682], [2.831, 7.26, 6.627], [1.871, 2.223, 11.271], [2.108, 10.108, 10.878], [1.318, 0.357, 6.563], [1.547, 7.996, 7.354], [1.561, 3.34, 10.159], [1.603, 5.564, 16.862], [1.334, 4.788, 10.812], [7.268, 7.373, 6.268], [4.265, 6.544, 6.95], [6.207, 8.88, 12.403], [5.257, 3.793, 6.962], [1.049, 0.831, 8.1], [6.444, 7.312, 11.97], [5.643, 7.14, 6.308], [7.098, 10.354, 6.032], [4.986, 2.55, 10.789], [4.095, 8.468, 10.446], [0.276, 7.023, 7.636], [9.538, 10.379, 11.387], [5.404, 6.303, 12.748], [0.211, 2.983, 9.374], [8.124, 0.929, 5.371], [9.389, 7.172, 11.415], [-0.01, 6.974, 18.778], [-0.068, 1.432, 24.029], [-0.067, 6.686, 24.028], [5.185, 2.585, 24.451], [-0.081, 9.548, 18.995], [5.173, 3.007, 19.261], [8.686, 7.836, 24.452], [8.683, 9.271, 22.924], [-0.046, 0.52, 20.308], [8.596, 9.533, 20.811], [1.677, 7.834, 24.454], [6.932, 6.688, 24.033], [6.932, 0.182, 22.443], [3.432, 0.182, 22.441], [1.683, 4.02, 22.931], [5.183, 7.836, 24.46], [8.683, 5.394, 24.401], [1.442, 8.524, 17.212], [5.144, 4.263, 20.845], [1.656, 6.811, 20.686], [5.254, 8.183, 19.154], [1.642, 8.242, 19.265], [6.893, 0.343, 20.331], [8.835, 6.07, 15.628], [6.936, 2.908, 22.636], [3.432, 5.433, 22.446], [-0.064, 5.425, 22.448], [7.015, 7.018, 18.732], [-0.066, 2.899, 22.639], [3.432, 6.684, 24.032], [5.18, 0.144, 24.398], [1.681, 9.269, 22.922], [5.206, 1.566, 20.688], [-0.068, 8.149, 22.629], [1.685, 5.392, 24.402], [5.184, 4.025, 22.927], [1.762, 9.583, 20.797], [3.416, 0.492, 20.262], [5.21, 6.745, 20.549], [5.182, 9.273, 22.928], [8.686, 4.023, 22.93], [6.985, 5.653, 20.338], [1.67, 1.541, 20.213], [3.113, 7.48, 15.537], [3.382, 9.238, 16.62], [5.169, 9.528, 20.74], [1.68, 2.581, 24.459], [8.611, 1.532, 20.356], [3.433, 2.907, 22.642], [3.347, 7.021, 18.786], [1.729, 4.31, 20.642], [3.38, 5.63, 20.355], [6.648, 1.627, 18.535], [8.681, 0.142, 24.396], [3.433, 8.156, 22.643], [-0.068, 0.175, 22.444], [4.951, -0.005, 16.096], [-0.236, 1.579, 18.333], [6.931, 5.434, 22.448], [3.45, 9.537, 18.724], [8.719, 8.235, 19.202], [8.683, 2.584, 24.456], [5.181, 5.394, 24.4], [2.698, 0.695, 13.236], [6.933, 1.438, 24.025], [-0.023, 5.545, 20.316], [6.932, 8.156, 22.642], [1.681, 0.139, 24.395], [3.432, 1.434, 24.027], [6.663, 1.066, 16.498], [8.041, -0.141, 15.879], [8.687, 4.255, 20.728], [5.784, 5.689, 15.734], [4.539, 3.697, 13.047], [9.052, 8.285, 17.149], [2.75, 5.693, 12.8], [8.109, 2.714, 16.659], [-0.223, 4.33, 18.648], [1.786, 3.06, 18.163], [6.944, 9.503, 18.786], [3.628, 1.79, 14.936], [8.63, 2.994, 18.683], [3.32, 3.801, 16.104], [0.023, 8.729, 15.045], [-0.115, -0.011, 16.253], [0.017, 1.662, 15.431], [3.718, 1.778, 18.624], [3.803, 4.482, 18.656], [7.102, 7.816, 16.064], [0.147, 6.99, 16.289], [7.384, 4.143, 14.825], [6.809, 4.269, 18.823], [2.194, 0.342, 16.266], [3.794, 5.777, 16.582], [5.053, 7.983, 17.126], [5.932, 2.382, 15.249]]}, "run_times": ["melt and quench of 2 cells with the learned potential PET-MAD, 64 runs (168 atoms): 1,933 to 6,230 s each on 4 vCPUs (AMD EPYC, Intel Xeon).", "r²SCAN relaxation, 128 runs (168 atoms): 371 to 2,107 s each on 16 vCPUs (AMD EPYC, Intel Xeon).", "HSE06 single point, 4 runs (168 atoms): 621 to 896 s each on 16 vCPUs (AMD EPYC, Intel Xeon)."]}